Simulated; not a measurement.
{"formula": "GeS2", "space_group": "Fdd2", "property": "point defect", "of": {"defect": "P on S's site", "site": ["S", "16b", 0.0497, 0.4258, 0.3032]}, "method": {"name": "r²SCAN+rVV10 supercell at one k-point, searched from several starting structures in PBEsol, corrected for its size, and set against HSE06's band edges", "program": "VASP 6.6.1, with our DFT code for the band edges and the permittivity, and pydefect 0.10.1 for the correction", "known_error": "Twenty-four acceptors' levels were 0.26 eV from measured ones on average, and mostly too deep; formation energies were 0.5 eV off for Schottky and Frenkel pairs, nearly all in halides, and a like calculation of neutral oxygen vacancies was 0.8 eV off."}, "notes": ["Only the nearest neighbours are listed, so longer bonds may be left out.", "The remaining notes are on the crystal's structure and ground state.", "The gap in r²SCAN+rVV10 is typically 20 to 30% too narrow, by our tests."], "caution": "Some of these results are doubtful; see the notes after them.", "structure": {"cell": {"a": 11.762, "b": 22.524, "c": 6.885}, "sites": [["Ge", "8a", 0, 0, 0], ["Ge", "16b", 0.1243, 0.1124, 0.2664], ["S", "16b", 0.0497, 0.4258, 0.3032], ["S", "16b", 0.0595, 0.3716, 0.8175], ["S", "16b", 0.0908, 0.2712, 0.4115]], "relaxed_in": "r²SCAN+rVV10", "starting_structure": "a calculated one from the Materials Project"}, "values": {"stable_charges": null, "transition_levels": null, "formation_energy_with_fermi_level_at_valence_band_top_eV": null, "formation_energy_with_fermi_level_in_mid_gap_eV": null}, "ground_state": {"method": "r²SCAN+rVV10", "program": "our DFT code", "energy_above_hull_meV_per_atom": 6, "magnetic_order": "none"}, "notes_on_the_results": {"notes": ["Charges from +1 to −1 were calculated, in a supercell of 54 atoms whose images lie 11.8 Å apart. There, at one mean-value k-point, away from Γ, VASP relaxed ten defect structures with PBEsol, and then, with r²SCAN+rVV10, the best at each charge that the defect held. A relaxation stops, often at its first step in the second functional, once it is predicted to gain under 4 meV more in the first or 8 meV in the second, and that gain is counted. One that runs out of steps may have up to 50 meV left. The size correction (after Kumagai and Oba) uses a static permittivity of 5.3 to 8.5 by axis. Of three sites it is on the one that is lowest at a charge of −1, by 0.15 and 0.20 eV in PBEsol. Its other charges were started only there, and on another site its levels may differ.", "The band edges are HSE06's, by our DFT code, 3.5 eV apart. Aligned by the mean electrostatic potential, HSE06's valence-band top lies 0.46 eV below r²SCAN+rVV10's, and its conduction-band bottom 0.31 eV above r²SCAN+rVV10's, whose gap is 2.75 eV with the supercell's settings. Unless it is said below, a deep level stays put while those edges move, so its depth changes by that edge's shift.", "The defect's levels aren't settled, since at a charge of +1 the whole cell rearranged. Started from the same rearrangement, the perfect supercell gains nothing that matters in PBEsol, so the rearrangement is the defect's own, and reaches too far for this cell.", "The study goes on without counting those runs of the defect, so none of the numbers below is settled. That leaves no calculated state at a charge of +1, though one there may be stable. It may lie far lower, so any formation energy below may be far too high, and any charge beyond those that were calculated is a guess. As the Fermi level rises through the gap, the defect's charge goes from 0 to −1. (0/−1) lies 2.00 eV above the valence-band top and 1.52 eV below the conduction-band bottom. A missing state could only deepen the acceptor level.", "At a charge of −1, it has 2 Ge at 2.25 Å, where S had 2 Ge at 2.23 Å, and lies 0.3 Å off the site. At a charge of 0, with one unpaired electron and 70% of the atoms' spin on one P, it has 2 Ge at 2.32 Å, where S had 2 Ge at 2.23 Å, and lies 0.3 Å off the site.", "Formation energy, not settled: 1.20 eV with the Fermi level in mid-gap (1.20 eV at the valence-band top and −0.32 eV at the conduction-band bottom), under the conditions of growth that favour the defect most, with chemical potentials, counted from the elements at 0 K, of −0.10 eV for P and −0.59 eV for S, in equilibrium with solid GePS (structure by analogy). Where the energy is below zero, the defect would form until it had moved the Fermi level.", "At a charge of −1 the defect can capture a hole from the valence-band top, which frees 2.00 eV. Its luminescence isn't settled, since its levels aren't, so these numbers are only for information. The atoms then move, by 2.5 amu^½ Å in mass-weighted distance, and give 0.32 eV to phonons, so the emission peaks at 1.68 eV. Of that relaxation, 0.10 eV is the correction for the cell's size, mostly for the ions' polarisation beyond it. The motion and its forces are only those within the cell. By the forces that set off that motion, the phonons' mean energy is 36 meV, and so the Huang–Rhys factor is 9.1. That makes the band 0.25 eV wide at half its height in the cold, and 0.33 eV at 300 K. The two states' parabolas cross 2.2 eV up, which is the classical barrier to capture without light. Any error in HSE06's gap passes into these energies.", "At a charge of +1 at least one starting structure didn't settle, or rearranged the whole cell, and is left out.", "These further numbers aren't settled. A state at a charge of +1 isn't counted, since the whole cell rearranged. If it is counted, then by r²SCAN+rVV10's own states, at +1, 0 and −1, (+1/0) lies 1.08 eV above the valence-band top.", "The remaining notes are on the crystal's structure and ground state.", "The crystal's relaxation began in space group Pc with 36 atoms in the primitive cell, and ended within 0.03 Å of the higher symmetry of space group Fdd2.", "The crystal lies 6 meV per atom above another structure of this formula, a measured one (COD 1528803) in space group I-42d."]}, "run_times": {"this_property": ["Our DFT code, r²SCAN single point, 2 runs (18 atoms): 14 s (20 k-points) and 30 s (96 k-points) on 4 vCPUs (AMD EPYC).", "Our DFT code, r²SCAN single point with band energies, 2 runs (18 atoms, 20 k-points): 13 s (bands at 37 k-points) and 17 s (bands at 55 k-points) on 16 vCPUs (AMD EPYC).", "Our DFT code, r²SCAN single point with band energies (18 atoms, 20 k-points, bands at 20 k-points): 24 s on 4 vCPUs (AMD EPYC).", "Our DFT code, HSE06 single point with band energies (18 atoms, 20 k-points, bands at 6 k-points): 32 min on 16 vCPUs (AMD EPYC).", "Our DFT code, r²SCAN single point with band energies (18 atoms, 63 k-points, bands at 4 k-points): 20 s on 4 vCPUs (AMD EPYC).", "Our DFT code, r²SCAN DFPT Γ-point phonons, permittivity and Born charges with their ground state (18 atoms, 32 k-points, further k-points of its own for the field's response): 71 s on 16 vCPUs (AMD EPYC).", "pydefect, finite-size charge corrections, 11 runs: 2 to 3 s each on 4 vCPUs (Intel Xeon), summing to 25 s.", "Its runs, timed or not, include those on the perfect crystal, and any on an element, but not those behind its hull of competing phases."]}}